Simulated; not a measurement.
{"formula": "Cs2Li4BiAs", "space_group": "Pmm2", "property": "band gap", "method": {"name": "HSE06, without phonons or spin–orbit coupling, but for the values that name the coupling", "program": "dft", "known_error": "In our tests on 56 compounds of Tl, Pb or Bi, HSE06 without spin–orbit coupling missed the measured gap by 0.5 eV on average, and was usually too wide."}, "notes": ["The change that spin–orbit coupling makes to the gap is from HSE06 made self-consistent with it.", "In our tests on 16 gaps under 4 eV, HSE06 with the coupling was 0.2 eV narrower than measured on average, and it can be 1 eV narrower in an ionic crystal.", "The remaining notes are on the crystal's structure and ground state.", "The ground state's two gaps alone don't show whether spin–orbit coupling has inverted the bands."], "caution": "Some of these results are doubtful; see the notes after them.", "values": {"band_gap_eV": 0.93, "gap_type": "direct", "valence_top_at": "Γ", "conduction_bottom_at": "Γ", "least_direct_gap_eV": 0.93, "band_gap_with_spin_orbit_eV": 0.75, "least_direct_gap_with_spin_orbit_eV": 0.75}, "structure": {"cell": {"a": 4.672, "b": 7.29, "c": 6.96}, "sites": [["Cs", "1a", 0, 0, 0], ["Cs", "1d", 0.5, 0.5, 0.194], ["Li", "2g", 0, 0.175, 0.5015], ["Li", "2h", 0.5, 0.2971, 0.6595], ["Bi", "1b", 0, 0.5, 0.7318], ["As", "1c", 0.5, 0, 0.4549]], "relaxed_in": "r²SCAN+rVV10", "starting_structure": "a calculated one from the Open Quantum Materials Database"}, "ground_state": {"method": "r²SCAN+rVV10", "program": "dft", "energy_above_hull_meV_per_atom": 39, "band_gap_eV": 0.74, "band_gap_with_spin_orbit_eV": 0.59, "magnetic_order": "none"}, "notes_on_the_results": {"notes": ["In so narrow a gap the coupling may have inverted the bands, which this calculation doesn't check."]}, "run_times": {"this_property": ["HSE06 single point (8 atoms, 64 k-points): 21 s on 16 vCPUs (Intel Xeon).", "HSE06 single point with band energies (8 atoms, 45 k-points, bands at 3 k-points): 18 s on 16 vCPUs (Intel Xeon).", "HSE06+SOC single point (8 atoms, 45 k-points): 99 s on 16 vCPUs (Intel Xeon).", "Together these used 37 vCPU-minutes."]}}